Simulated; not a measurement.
{"formula": "Na2Ag2ThTe4", "space_group": "C2/m", "property": "relaxed structure and formation energy", "method": {"name": "r²SCAN+rVV10", "program": "our DFT code"}, "notes": ["The values with spin–orbit coupling rest on a further run, with no atom moved. All the others leave it out. In our tests on ThN and ThTe, the coupling raised the formation energy by 0.01 eV per atom in our DFT code, but by 0.06 and 0.03 in VASP.", "The hull is built from a list of measured and predicted phases of these elements, in the same method. Most of those were relaxed by a learned potential and then loosely by DFT, which in a few left the potential's cell as it was.", "In our tests the cohesive energies of 22 transition metals missed by 0.4 eV per atom on average, and a compound carries its elements' errors in proportion.", "In our tests the cohesive energies of Th to Cm missed by up to 1 eV per atom.", "A label such as Te1 counts that element's sites, in the structure's order.", "The formation energy is relative to bcc Na, fcc Ag, fcc Th and trigonal Te.", "Our list of phases has no other structure of this formula, so none was compared.", "Thorium has no stable isotope, so this crystal is radioactive.", "r²SCAN+rVV10 puts Cu's and Ag's filled d levels too high, so such a compound's gap is typically 0.6 to 1.1 eV too narrow, and can close."], "values": {"formation_energy_eV_per_atom": -0.922, "energy_above_hull_meV_per_atom": 8, "cohesive_energy_eV_per_atom": 3.7, "band_gap_eV": 0.82, "gap_is_direct": true, "least_direct_gap_eV": 0.82, "density_g_per_cm3": 6.31, "volume_Å3_per_atom": 29.35, "magnetic_order": "none", "formation_energy_with_spin_orbit_eV_per_atom": -0.916, "band_gap_with_spin_orbit_eV": 0.76, "least_direct_gap_with_spin_orbit_eV": 0.76, "dimensions_of_bonding": 3, "is_polar": false, "nearest_neighbours_Å": {"Ag–Te": 2.82, "Th–Te": 3.13, "Na–Te": 3.18}, "neighbours": {"Na": "7 Te at 3.18 to 3.68 Å and 1 Ag at 3.49 Å", "Ag": "4 Te (1 at 2.82, 2 at 2.86 and 1 at 2.93 Å), 2 Ag at 2.97 Å, 1 Na at 3.49 Å and 2 Th at 3.74 Å [AgTe₄ tetrahedron, angles 99 to 118°]", "Th": "6 Te (4 at 3.13 and 2 at 3.14 Å) and 4 Ag at 3.74 Å [ThTe₆ octahedron, angles 85 to 95°]", "Te1": "3 Ag (2 at 2.86 and 1 at 2.93 Å), 1 Th at 3.14 Å and 3 Na (2 at 3.18 and 1 at 3.50 Å)", "Te2": "1 Ag at 2.82 Å, 2 Th at 3.13 Å and 4 Na (2 at 3.37 and 2 at 3.68 Å)"}, "shortest_distances_of_other_pairs_Å": {"Na–Na": 3.93}, "lowest_mixture_of_other_formulas": [{"formula": "Na2ThTe3", "space_group": "C2/m", "share_of_atoms": 0.667, "formation_energy_eV_per_atom": -1.354, "structure_is_from": "Alexandria"}, {"formula": "Ag2Te", "space_group": "P2_1/c", "share_of_atoms": 0.333, "formation_energy_eV_per_atom": -0.081, "structure_is_from": "the Materials Project"}], "energy_above_that_mixture_meV_per_atom": 8}, "structure": {"cell": {"a": 15.948, "b": 4.441, "c": 8.235, "beta": 115.06}, "sites": [["Na", "4i", 0.1338, 0, 0.568], ["Ag", "4i", 0.3118, 0, 0.0007], ["Th", "2a", 0, 0, 0], ["Te", "4i", 0.2147, 0, 0.2339], ["Te", "4i", 0.4957, 0, 0.2648]], "relaxed_in": "r²SCAN+rVV10", "before_relaxation": {"source": "a calculated one from the Alexandria database", "space_group": "C2/m", "cell": {"a": 16.166, "b": 4.488, "c": 8.302, "beta": 114.94}, "sites": [["Na", "4i", 0.1355, 0, 0.574], ["Ag", "4i", 0.3154, 0, 0.0054], ["Th", "2a", 0, 0, 0], ["Te", "4i", 0.2127, 0, 0.229], ["Te", "4i", 0.4983, 0, 0.2651]]}}, "notes_on_the_results": {"notes": ["DFT reaches this structure both by itself and after a learned potential has taken the relaxation's first steps. No distortion of lower symmetry was looked for, except any that an order of spins or orbitals brings, so the crystal may be unstable against one.", "Through its 7 Te, Na shares faces with 3 Na and 1 Th, edges with 4 Na, 3 Ag and 1 Th, and corners with 7 Ag and 6 Th. Through its 4 Te, Ag shares edges with 3 Na, 2 Ag and 2 Th, and corners with 7 Na, 2 Ag (Ag–Te–Ag 102°) and 1 Th. Through its 6 Te, Th shares faces with 2 Na, edges with 2 Na, 4 Ag and 2 Th, and corners with 12 Na and 2 Ag.", "No moments survive from a start with parallel spins.", "The band gap is direct, at Γ."], "on_the_method": {"known_error": "On compounds with a large volume per atom in our tests, it missed measured formation enthalpies by 0.06 eV per atom and volumes by 1.7% on average. Its competing phases and elements may have used any of our builds. Put on one zero, their energies agreed within 0.13 meV per atom in nine of ten, but about one magnetic run in fifty ended in another state."}}, "run_times": {"relaxation_and_ground_state": ["The learned potential PET-MAD, first guess at the structure, which DFT may not use (9 atoms): 16 s on 4 vCPUs (AMD EPYC).", "Our DFT code, r²SCAN+rVV10 single point, 4 runs (9 atoms): from 13 s (48 k-points) to 24 s (144 k-points) on 4 vCPUs (Intel Xeon), summing to 68 s.", "Our DFT code, r²SCAN+rVV10 single point, 2 runs (9 atoms, 192 k-points): 9 to 16 s each on 16 vCPUs (Intel Xeon).", "Our DFT code, r²SCAN+rVV10 relaxation, 2 runs (9 atoms): 7 s (36 k-points, 4 steps) and 16 s (80 k-points, 6 steps) on 16 vCPUs (Intel Xeon).", "Our DFT code, r²SCAN+rVV10 single point with band energies (9 atoms, 96 k-points, bands at 157 k-points): 10 s on 16 vCPUs (AMD EPYC).", "Our DFT code, r²SCAN+rVV10 single point with band energies (9 atoms, 96 k-points, bands at 5 k-points): 15 s on 4 vCPUs (Intel Xeon).", "Our DFT code, r²SCAN+rVV10+SOC single point with band energies (9 atoms, 48 k-points, bands at 10 k-points): 12 s on 16 vCPUs (Intel Xeon).", "Together these used 25 vCPU-minutes."]}}